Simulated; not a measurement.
{"step": "SiH3Cl* → SiH2Cl* + H*", "face": "CoSi(100)", "about": "Part of a network of reactions for the thermal atomic layer deposition of CoSi on itself. The slab was cut from the crystal at rev-vdW-DF2's lattice (a = 4.419 Å), and is 7.5 Å thick, with its lowest 50% of atoms held and Co and Si outermost. In rev-vdW-DF2 it had the lowest surface energy, by only 1 to 3%, of 29 endings of 6 low-index faces that aren't polar, each in its smallest cell, at chemical potentials midway between those of the film's equilibria with its two neighbouring solids. In rev-vdW-DF2's tests of this slab with Cl, CO and an adatom, a finer k-mesh than the energies' moved an energy of adsorption by up to 0.008 eV (0.5%), a wider cell (where the site was the same) by 0.005 eV (0.3%), and more held layers by 0.01 eV (0.7%), where the percentages are of those energies' mean size. The clean slab has no moment in rev-vdW-DF2, but r²SCAN+rVV10 has a magnetic state that is 20 meV an atom lower, which isn't used.", "method": "Plane-wave PAW DFT in our DFT code. rev-vdW-DF2 made the structures and vibrations, from starts that learned potentials proposed, and r²SCAN+rVV10, optB88-vdW and RPBE are single points on those structures. optB88-vdW is close kin to rev-vdW-DF2, so their agreement shows little, and RPBE has no dispersion, so it binds large fragments too weakly. A star marks what is adsorbed. Each fragment is alone in its cell on a clean face, where a film that grows is crowded and rough. Energies are electronic, with no zero-point energy unless they say so. The slab is Co48Si48, with its lowest 48 atoms held, in a cell of 1.17 nm² by 22.5 Å, with a dipole correction. Its k-mesh is 2×2 shifted for structures and 3×3 for energies, which are extrapolated from a Gaussian smearing of 0.2 eV. Each energy had a search for lower electronic states. rev-vdW-DF2's also tested for a magnet, and the other methods have spin only where it found one. Wavenumbers are with the slab held still, so by the reduced mass the stretch of a bond to one of its atoms is too low, by up to about half where that atom is much the lighter. Reactants and products are each at their lowest found, and apart, from runs that aren't among those timed here. For a metal complex that any cycle doses, a whole silane, H2, O2, O3 and N2O, that is only among the forms in which it lands from the gas. Free molecules and solids were relaxed in rev-vdW-DF2 too, in cells and meshes of their own, and each method has one cutoff for them and the slab. Atoms count as bonded within 1.22 times the sum of their covalent radii plus 0.1 Å, and hollows of different stacking aren't told apart.", "search": "The learned potential PET-MAD began 18 scans and 40 guesses with the bonds half made, and refined the lowest, which it also tried at 24 other places. Another learned potential climbed from 32 copies of the lowest tops. DFT tried 2 of the lowest paths, and a lower one may exist. Moves between sites and conformers are taken to be faster than the step. One calculator jumped between all these structures, which is the likely cause of any warning on its trajectory's energy.", "known_errors": ["Against 15 barriers of small molecules on Ru, Rh, Ir and NiAl, derived from measurements (three are those of functionals that match molecular beams, one of them RPBE), the mean absolute error was 0.41 eV (46% of the mean size) in rev-vdW-DF2, 0.50 (55%) in r²SCAN+rVV10, 0.35 (39%) in optB88-vdW and 0.16 (18%) in RPBE. On average rev-vdW-DF2 put the 7 from the gas 0.56 eV (77%) too low, the 5 splittings on the surface 0.29 eV (31%) too low and the 3 recombinations 0.28 eV (22%) too high. In rev-vdW-DF2, 29 differences between them of over 0.2 eV (0.87 on average) were 58% off, and 86% had the right sign. So rev-vdW-DF2 missed our pass mark (0.2 eV and 25%, with differences under 50% off and 85% right in sign). RPBE met it. Trends between faces are barely tested. No measured case had a halogen, a precursor or a large ligand, or was on Mo or a silicide.", "A random 162 steps were searched again on PET-MAD alone, about three times as hard and from another seed. In rev-vdW-DF2 its top was over 0.1 eV lower (about 14% of a typical barrier) in 24, and that much higher in 11. Only 10 of the lower ones were converged saddles that lead to the products, and those were at most 0.5 eV lower.", "As a test of the program alone, VASP made r²SCAN+rVV10 single points on the same structures for 1099 steps of smaller fragments without spin. Its barriers differed from our DFT code's by a mean 0.004 eV (0.6% of their mean size), and by at most 0.03."], "outcome": "The top is a saddle that was converged on DFT's forces, with a negative curvature along its mode. DFT relaxations from its two sides gave the structures before and after it. Those could stop at 0.05 eV/Å, so either may be a shelf and no true minimum.", "top_above_the_reactants_eV": {"rev-vdW-DF2": 0.35, "r²SCAN+rVV10": 0.38, "optB88-vdW": 0.37, "RPBE": 0.35, "range": "0.03 eV, 8% of their mean size (0.03 eV without RPBE)"}, "top_above_the_free_molecule_eV": {"rev-vdW-DF2": -1.22, "r²SCAN+rVV10": -1.4, "optB88-vdW": -1.12, "RPBE": -0.39, "range": "1.01 eV, 98% of their mean size (0.28 eV without RPBE)", "signs": "agree"}, "reaction_energy_eV": {"rev-vdW-DF2": -0.18, "r²SCAN+rVV10": -0.25, "optB88-vdW": -0.03, "RPBE": -0.08, "range": "0.22 eV, 163% of their mean size (0.22 eV without RPBE)", "signs": "too near zero to tell"}, "rates": {"about": "By transition-state theory, at kT/h over the highest in free energy of the top and the two sides, with no tunnelling, diffusion or count of equivalent paths. Where two fragments meet, a constant is per site, and is to be multiplied by both coverages. The adsorbate's atoms vibrate harmonically on a rigid slab, with imaginary modes and those under 50 cm⁻¹ raised to that, which understates the entropy of what is loosely bound.", "°C": [200, 300, 400], "forward": {"rev-vdW-DF2_zero_point_change_to_the_top_eV": -0.08, "rev-vdW-DF2_prefactor_over_the_top_at_300_°C_per_s": "1.5e+13", "log10_rate_constant_per_s": {"rev-vdW-DF2": [10.3, 10.8, 11.2], "r²SCAN+rVV10": [9.9, 10.5, 11.0], "optB88-vdW": [10.0, 10.6, 11.0], "RPBE": [10.2, 10.8, 11.2], "range": [0.4, 0.3, 0.2], "range_without_RPBE": [0.4, 0.3, 0.2]}}, "backward": {"rev-vdW-DF2_zero_point_change_to_the_top_eV": -0.03, "rev-vdW-DF2_prefactor_over_the_top_at_300_°C_per_s": "3.1e+13", "log10_rate_constant_per_s": {"rev-vdW-DF2": [8.2, 9.2, 9.9], "r²SCAN+rVV10": [7.0, 8.2, 9.1], "optB88-vdW": [9.5, 10.2, 10.8], "RPBE": [9.2, 10.0, 10.6], "range": [2.5, 2.0, 1.7], "range_without_RPBE": [2.5, 2.0, 1.7]}}, "from_the_gas": {"about": "Of an ideal gas that is trapped at every collision, and then either leaves or takes this step, on 15 sites a nm².", "collisions_per_site_and_s_at_10_Pa": [9900.0, 9000.0, 8300.0], "log10_chance_per_collision": {"rev-vdW-DF2": [0.0, 0.0, 0.0], "r²SCAN+rVV10": [0.0, 0.0, 0.0], "optB88-vdW": [0.0, 0.0, 0.0], "RPBE": [-0.1, -0.2, -0.4], "range": [0.1, 0.2, 0.4], "range_without_RPBE": [0.0, 0.0, 0.0]}}}, "in_rev-vdW-DF2": {"apart": {"SiH3Cl*": "Si to 1 Co; H to 1 Co; Cl to 1 Co", "H*": "H to 1 Co and 1 Si", "SiH2Cl*": "Si to 2 Co and 2 Si; H to 1 Co; Cl to 1 Co"}, "along_the_path": {"before": {"eV_against_the_top_on_the_structures_mesh": -0.34, "parting_Si1–H3_Å": 1.86, "bonded": "Si to 1 Co; H to 1 Co; Cl to 1 Co"}, "top": {"eV_against_the_top_on_the_structures_mesh": 0.0, "parting_Si1–H3_Å": 2.68, "bonded": "Si to 1 Co; H to 1 Co; Cl to 1 Co"}, "after": {"eV_against_the_top_on_the_structures_mesh": -0.01, "parting_Si1–H3_Å": 2.82, "bonded": "Si to 1 Co; H to 2 Co; Cl to 1 Co"}}, "at_the_top": {"bonds_to_the_slab_Å": {"Si1–Co(s)": [2.26], "H3–Co(s)": [1.58], "Cl5–Co(s)": [2.4]}, "own_bonds_Å": {"Si1–H2": 1.5, "Si1–H4": 1.5, "Si1–Cl5": 2.27}, "bader_charge_e": -0.32, "bader_charges_e": {"Si1": 1.85, "H2": -0.64, "H3": -0.22, "H4": -0.64, "Cl5": -0.67}, "work_function_eV": {"clean": 4.79, "with_it": 4.99}, "d_band_centre_of_the_bonded_atoms_when_clean_eV": -1.05, "largest_move_of_a_slab_atom_Å": 0.18, "wavenumbers_cm-1": "373i 72 82 111 177 287 315 430 462 629 736 932 1558 2085 2094", "structure_Å": "Si1 0.00 0.00 2.12; H2 -0.72 0.98 3.00; H3 2.10 0.86 0.71; H4 0.98 -0.70 3.02; Cl5 -1.61 -1.59 2.19; Co(s) 0.68 0.63 0.06; Co(s) -2.39 -2.34 0.05"}}, "doubts": ["Some of these results are doubtful; see the notes after them."], "notes_on_the_results": {"doubts": ["On PET-MAD the molecule broke as it landed in 18 of 40 tries, so it probably also has a faster way to split than this one."]}, "run_times": ["a search for a fragment's poses with the learned potential PET-MAD (101 atoms): 485 s on 16 vCPUs (AMD EPYC).", "a search for a step's saddles with the learned potential PET-MAD (101 atoms): 1,684 s on 16 vCPUs (AMD EPYC).", "rev-vdW-DF2 search for a saddle and its ends in our DFT code, with the learned potential PET-MAD choosing the steps (101 atoms): 698 s on 16 vCPUs (AMD EPYC).", "rev-vdW-DF2 relaxation of a slab in our DFT code (96 atoms): 26 s on 16 vCPUs (AMD EPYC).", "rev-vdW-DF2 single point on a slab in our DFT code, with a search for lower electronic states, 3 runs (96 to 101 atoms): 20 to 542 s each on 16 vCPUs (AMD EPYC).", "r²SCAN+rVV10 single point on a slab in our DFT code, with a search for lower electronic states, 2 runs (96 to 101 atoms): 140 to 190 s each on 16 vCPUs (AMD EPYC).", "optB88-vdW single point on a slab in our DFT code, with a search for lower electronic states, 2 runs (96 to 101 atoms): 38 to 65 s each on 16 vCPUs (AMD EPYC).", "RPBE single point on a slab in our DFT code, with a search for lower electronic states, 2 runs (96 to 101 atoms): 33 to 65 s each on 16 vCPUs (AMD EPYC).", "searches for saddles and their ends with a learned potential, and not DFT (101 atoms): 21 s on one shared H100.", "rev-vdW-DF2 force constants of an adsorbate by finite differences in our DFT code (101 atoms): 588 s on 16 vCPUs (AMD EPYC)."]}